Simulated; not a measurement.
{"formula": "TlAmBr3", "space_group": "Cmcm", "property": "magnetic ground state among collinear orders", "method": {"name": "r²SCAN+rVV10", "program": "dft", "known_error": "On compounds of Ce, Yb and the actinides in our tests, it told rightly whether a magnet has a net moment or is an antiferromagnet in 29 of 41, and gave moments to 30 of 43 that have no magnetic order."}, "notes": ["The moments are spins alone, and a site's is that within a sphere whose radius is about 0.4 of its atom's shortest bond.", "The values with spin–orbit coupling rest on a further run, with no atom moved and the spins started along c. All the others leave it out.", "Nearly all the compounds of Am from which the hull is built are copies of like elements' compounds, so a missing competing phase is likelier than usual.", "A partly filled 5f shell has several states in r²SCAN, and a calculation can end in one that is up to 0.1 eV per atom above the lowest, with another gap and another ranking of the magnetic orders. In our tests against measurement, r²SCAN bound trivalent americium too weakly, by about 0.8 eV for each Am atom, and tetravalent by 0.4. So it can make americium divalent where it really isn't.", "The moments on americium are the spins alone, without the orbital moment. In trivalent americium, the usual kind, the orbital moment cancels the spin, so americium may really have no moment.", "r²SCAN puts the filled 5f levels of americium too high and the empty ones too low, so the real gap may be much wider than r²SCAN's, as it was by 1.5 to 2 eV in our tests of three dioxides.", "With spin–orbit coupling a gap in r²SCAN+rVV10 is usually too narrow, so it needn't be nearer the real one than the gap without."], "caution": "Some of these results are doubtful; see the notes after them.", "values": {"magnetic_order": "ferromagnetic", "kind_of_order_is_decided_in_this_method": false, "net_moment_μB_per_formula_unit": 7.0, "magnetisation_T": 0.48, "site_moments_μB": {"Am": 6.59}, "with_spin_orbit": {"sizes_of_spin_moments_μB": {"Am": 6.41}, "net_spin_moment_μB_per_formula_unit": 6.86}, "without_it_on_the_same_k_points": {"sizes_of_spin_moments_μB": {"Am": 6.59}, "net_spin_moment_μB_per_formula_unit": 7.0}, "list_of_orders": [{"order": "parallel spins", "energy_meV_per_magnetic_atom": 0}, {"order": "spins opposed in none of the Am–Am pairs at 4.37 Å, none at 5.54 Å and all at 7.30 Å", "energy_meV_per_magnetic_atom": 0.4}, {"order": "spins opposed in none of the Am–Am pairs at 4.37 Å, half at 5.54 Å and none at 7.30 Å", "energy_meV_per_magnetic_atom": 2.0}, {"order": "spins opposed in none of the Am–Am pairs at 4.37 Å, half at 5.54 Å and all at 7.30 Å", "energy_meV_per_magnetic_atom": 2.2}, {"order": "spins opposed in all of the Am–Am pairs at 4.37 Å, none at 5.54 Å and half at 7.30 Å", "energy_meV_per_magnetic_atom": 10.8}]}, "structure": {"cell": {"a": 4.37, "b": 13.938, "c": 11.09}, "sites": [["Tl", "4c", 0, 0.2496, 0.25], ["Am", "4a", 0, 0, 0], ["Br", "4c", 0, 0.9237, 0.25], ["Br", "8f", 0, 0.3584, 0.5551]], "relaxed_in": "r²SCAN+rVV10", "starting_structure": "a guess, made by putting other elements into another crystal's structure, with its cell estimated from like compounds, by learned potentials and a fit to DFT's volumes"}, "ground_state": {"method": "r²SCAN+rVV10", "program": "dft", "energy_above_hull_meV_per_atom": 40}, "notes_on_the_results": {"notes": ["By their coarse meshes of k-points, the list's energies can be several meV off.", "The magnetic order is undecided, since the lowest states are too close to rank with confidence. One of them has opposed spins and no net moment, and the values are for another.", "This is the lowest state found from ten collinear starts. The list's distances and energies, per Am, are from rougher runs with fewer k-points, on the structure relaxed from parallel spins. With the full k-points, and relaxed only where that promised a gain, the best other state lies 0.4 meV per Am higher. The gap depends on the order: in r²SCAN+rVV10 and on the same k-points, another state, with opposed spins and no net moment, has a gap that is 0.14 eV wider. The list leaves out further states, from +3.8 up."]}}